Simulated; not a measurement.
{"formula": "Sc2ZrPd3", "space_group": "Cmmm", "property": "Bader charges", "method": {"name": "r²SCAN, with Bader's analysis of the density", "program": "our DFT code", "known_error": "In our tests on over 100 crystals, our DFT code's and VASP's mean charges of an element differed by 0.01 e in the median, and by about 0.3 e at most, in perchlorates, where our DFT code's match a calculation with all the electrons."}, "notes": ["A Bader charge is not an oxidation state: in a salt it's usually smaller, and in an alloy it also counts how the atoms share the space.", "Our own script averages the atoms' charges, and gives any maximum of the density on a bond between two like atoms of a non-metal or metalloid to those atoms.", "Electrons between the atoms, as in an electride, count as an atom's unless the density has a maximum there."], "values": {"mean_charges_e": {"Sc": 1.6, "Zr": 1.57, "Pd": -1.59}, "mean_basin_volumes_Å3": {"Sc": 11.0, "Zr": 14.4, "Pd": 24.2}}, "structure": {"cell": {"a": 4.702, "b": 14.167, "c": 3.27}, "sites": [["Sc", "4i", 0, 0.3318, 0], ["Zr", "2a", 0, 0, 0], ["Pd", "2c", 0.5, 0, 0.5], ["Pd", "4j", 0, 0.1662, 0.5]], "relaxed_in": "r²SCAN", "starting_structure": "a calculated one from the Alexandria database"}, "ground_state": {"method": "r²SCAN", "program": "our DFT code", "energy_above_hull_meV_per_atom": 39, "magnetic_order": "none"}, "run_times": {"this_property": ["Our DFT code, r²SCAN single point with Bader charges (6 atoms, 864 k-points): 28 s on 4 vCPUs (AMD EPYC)."]}}